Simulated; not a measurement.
{"material": "amorphous SiO₂/largely crystalline HfO₂ with an oxide layer of 75% Lu and 25% P", "family": "dipole layers between amorphous silica and largely crystalline hafnia", "design": {"dopant": "Lu", "codopant": "P", "share": 25}, "added_cations_1e14_per_cm2": {"Lu": 5.44, "P": 1.81}, "method": "Learned potentials made this structure. NEP89 quenched the two films, and PET-MAD relaxed them, and then, with every mass set to 25 u, melted the middle of the stack at 5000 K, held it at 3200 K for 4.5 ps, cooled it to 1400 K in 9 ps and then to 100 K, and relaxed it. r²SCAN at 500 eV (PAW, Γ point, dipole correction) then relaxed it for up to 12 steps, towards 0.12 eV/Å. Atoms tagged 0 stayed where the potentials put them, and those tagged 2 moved as one body. The undoped stacks' and crystalline oxides' values were calculated beforehand in the DFT code, with the same PAW files. A threshold shift is the vacuum step of a blank, which is the same stack with a layer of HfO₂, less this stack's. In trials with P alone, no chain of bonds joined the silica to the hafnia in 3 of 16 cells. The shift of such a cell is that of two separate faces with the oxide between them, and not of a bonded gate stack.", "check_against_measurements": "This method missed its check: for six elements, differences between mean shifts were 0.32 V off, where 0.25 was allowed and predicting no change gives 0.44. That supports a large change's direction, and not its size. The other quantities are unchecked. No measured shift was compared for Lu. No measured shift was compared for P.", "limits": "There is no silicon channel, gate metal or fixed charge, and the layer was put at the interface by hand. The potentials have no explicit long-range electrostatics. PET-MAD's energies favour large dipoles more than r²SCAN's do, so it probably exaggerates differences between layers. The slab's free faces can set its gap. The melt's height is fixed by an assumed volume for each oxide, which the added thickness mostly repeats.", "note": "This is one small glass. Its step scatters from glass to glass by 0.6 to 1.2 V, depending on the layer, so only the mean of many is a prediction. A state's shares are as the DFT code divides it among the atoms, and another division would give other shares.", "zero_of_the_shifts": "The blank only adds HfO₂ to HfO₂, which should shift nothing, yet its vacuum step lies 0.26 ± 0.05 V from that of the stack with no layer, for an unknown cause. So the zero of these shifts is unsure by about that much, and those from the blank were mostly more negative than the measured ones.", "threshold_shift_of_all_cells_V": {"mean": -0.301, "standard_error": 0.088, "cells": 125, "mean_from_the_stack_with_no_layer": -0.046}, "r2SCAN": {"vacuum_step_hafnia_less_silica_eV": -2.187, "slab_gap_eV": 3.919, "highest_filled_state_shares": {"Si": 0.0, "O": 0.94, "Hf": 0.04, "P": 0.0, "Lu": 0.02}, "lowest_empty_state_shares": {"Si": 0.0, "O": 0.39, "Hf": 0.6, "P": 0.0, "Lu": 0.0}, "threshold_shift_V": 1.226, "largest_force_left_eV_per_angstrom": 0.048, "dopants": {"Lu": {"effective_coordination_number": 4.33, "oxygen_bond_angstrom": 2.145, "share_of_its_oxygens_on_Si": 0.45, "share_of_its_oxygens_on_Hf": 0.45}, "P": {"effective_coordination_number": 3.94, "oxygen_bond_angstrom": 1.541, "share_of_its_oxygens_on_Si": 0.12, "share_of_its_oxygens_on_Hf": 0.62}}, "Si_O_Si_bridges": 42, "oxygens_on_one_Si": 12, "O_O_bonds": 0}, "structure_from_the_learned_potentials": {"cell_angstrom": [10.5, 10.5, 29.0], "elements": "Si O Si O O Si Si O Si O O O O Si O Si O O O O Si O Si O O Si Si Si O O O O Si O O Si O O O Si O O O Si O Si O O O O O O O Si Si O O O O O O O Si Si Si O Si O O Si O O Hf Hf Hf Hf Hf O O O Hf Hf O Hf Hf O O O O O O Hf O O O O O O Hf Hf O Hf O O O O O O Hf O O O Hf O Hf O Hf Hf O O O O O Hf O Hf O O O O O Hf Hf O Hf Hf O O O O O O O O P Lu O Lu O O O O Lu O O O Lu O Lu Lu O O O O P O", "tags": "1111001010010000000001011110000101010010101000101011001100011111111100112221222221112211211212121111121211121212221211212212121212211221211121221111111111111111111111", "positions_angstrom": [[6.995, 4.777, 8.919], [7.441, 4.266, 15.128], [8.301, 0.253, 11.802], [5.786, 5.306, 17.629], [0.617, 8.298, 5.591], [5.634, 7.336, 8.271], [4.177, 4.849, 10.302], [6.863, 6.361, 8.721], [4.985, 6.631, 17.025], [8.092, 10.269, 7.667], [0.619, 5.64, 5.726], [3.016, 4.759, 9.184], [3.835, 1.949, 5.1], [0.667, 4.243, 6.556], [4.625, 6.351, 7.445], [8.202, 0.136, 6.072], [4.425, 3.103, 7.342], [7.179, 9.641, 5.261], [0.771, 4.534, 8.155], [8.822, 2.155, 8.301], [4.677, 1.736, 8.18], [5.554, 4.386, 9.574], [8.435, 2.931, 6.934], [2.419, 8.435, 9.623], [3.841, 3.7, 11.424], [0.416, 5.623, 12.167], [3.064, 2.325, 10.885], [1.352, 7.004, 6.187], [7.817, 1.752, 5.95], [5.42, 7.312, 5.099], [9.778, 3.491, 6.234], [8.004, 0.549, 10.242], [3.579, 0.453, 5.743], [6.765, 5.31, 12.366], [2.006, 3.444, 6.124], [3.713, 7.918, 10.532], [9.753, 10.49, 5.592], [1.272, 7.04, 7.82], [3.66, 8.741, 11.899], [5.799, 8.831, 5.665], [4.996, 8.103, 9.54], [2.869, 7.014, 5.638], [0.887, 2.025, 17.814], [7.788, 0.97, 8.715], [6.238, 1.427, 8.504], [0.658, 9.84, 6.088], [8.083, 4.585, 10.112], [2.009, 0.063, 5.534], [10.311, 8.341, 9.71], [0.725, 9.852, 7.697], [6.823, 1.662, 14.631], [6.862, 10.356, 12.532], [3.978, 0.544, 7.321], [3.627, 3.347, 5.946], [9.698, 8.037, 11.192], [8.874, 1.496, 12.627], [5.976, 8.555, 7.258], [4.214, 4.76, 5.347], [7.401, 4.099, 7.457], [0.275, 7.265, 12.161], [9.282, 9.45, 11.862], [3.942, 1.737, 9.642], [8.103, 5.469, 11.508], [1.504, 4.322, 9.555], [6.503, 0.173, 14.065], [1.426, 5.032, 13.236], [1.074, 8.456, 8.7], [8.427, 7.03, 11.111], [4.566, 9.791, 5.182], [4.319, 6.324, 5.842], [0.873, 5.97, 18.265], [0.812, 5.299, 10.625], [6.868, 4.385, 22.369], [9.456, 2.632, 23.468], [4.205, 9.634, 23.46], [7.845, 4.92, 16.965], [9.458, 9.631, 23.465], [8.309, 0.885, 23.893], [5.459, 6.132, 21.885], [2.738, 6.134, 22.08], [1.622, 4.385, 22.372], [2.753, 6.199, 19.532], [1.531, 0.773, 20.228], [0.816, 2.719, 19.669], [9.455, 6.13, 23.467], [5.499, 4.387, 23.844], [4.27, 4.872, 19.796], [9.617, 3.996, 19.744], [0.249, 7.887, 23.834], [4.141, 7.567, 20.104], [0.495, 2.36, 14.753], [1.622, 7.885, 22.364], [7.735, 3.054, 17.771], [8.308, 4.385, 23.896], [3.427, 6.728, 17.6], [0.248, 4.38, 23.842], [3.943, 6.322, 10.954], [6.691, 1.272, 20.213], [7.916, 8.022, 18.048], [0.863, 0.946, 16.063], [0.886, 6.994, 16.041], [6.871, 7.88, 22.366], [7.821, 6.874, 16.525], [2.735, 2.637, 22.084], [4.878, 2.036, 17.928], [1.185, 9.955, 17.901], [8.101, 6.053, 18.978], [0.21, 2.627, 21.886], [4.846, 2.687, 19.825], [7.989, 6.13, 22.074], [6.738, 8.019, 20.212], [5.456, 2.643, 21.884], [6.872, 0.884, 22.366], [2.735, 9.635, 22.072], [0.108, 9.858, 19.682], [5.498, 0.886, 23.833], [5.009, 9.275, 19.652], [2.941, 0.955, 18.341], [8.309, 7.877, 23.893], [2.859, 1.485, 16.237], [7.984, 2.636, 22.079], [3.058, 7.888, 23.891], [5.778, 7.736, 18.027], [4.206, 2.636, 23.47], [1.456, 4.682, 20.296], [1.619, 0.884, 22.366], [4.362, 3.629, 14.689], [3.058, 0.883, 23.891], [2.853, 2.753, 19.349], [0.207, 9.636, 21.88], [5.499, 7.885, 23.837], [5.968, 6.058, 19.714], [8.097, 2.535, 19.577], [3.058, 4.388, 23.901], [4.207, 6.135, 23.47], [10.074, 6.062, 19.868], [5.458, 9.63, 21.877], [4.197, 0.641, 19.999], [9.541, 1.056, 19.621], [6.688, 4.137, 20.234], [0.214, 6.13, 21.887], [1.386, 7.631, 20.233], [0.249, 0.88, 23.84], [7.981, 9.632, 22.084], [8.312, 10.122, 16.282], [2.254, 8.528, 16.706], [9.133, 0.902, 15.95], [2.22, 3.672, 14.524], [3.812, 9.596, 17.99], [1.634, 2.836, 10.234], [5.007, 6.708, 15.441], [9.518, 8.133, 19.382], [5.766, 5.143, 14.171], [9.31, 9.058, 16.72], [1.807, 9.856, 15.063], [1.833, 4.67, 16.326], [4.962, 1.97, 15.832], [9.876, 4.95, 16.585], [8.798, 2.612, 14.342], [3.141, 10.141, 13.276], [2.863, 1.381, 12.173], [4.919, 0.038, 14.433], [7.523, 9.713, 14.986], [9.405, 4.959, 12.414], [0.737, 5.643, 16.703], [7.304, 10.128, 17.454]]}, "structure_after_r2SCAN": {"cell_angstrom": [10.5, 10.5, 29.0], "elements": "Si O Si O O Si Si O Si O O O O Si O Si O O O O Si O Si O O Si Si Si O O O O Si O O Si O O O Si O O O Si O Si O O O O O O O Si Si O O O O O O O Si Si Si O Si O O Si O O Hf Hf Hf Hf Hf O O O Hf Hf O Hf Hf O O O O O O Hf O O O O O O Hf Hf O Hf O O O O O O Hf O O O Hf O Hf O Hf Hf O O O O O Hf O Hf O O O O O Hf Hf O Hf Hf O O O O O O O O P Lu O Lu O O O O Lu O O O Lu O Lu Lu O O O O P O", "tags": "1111001010010000000001011110000101010010101000101011001100011111111100112221222221112211211212121111121211121212221211212212121212211221211121221111111111111111111111", "positions_angstrom": [[7.011, 4.779, 8.896], [7.599, 4.325, 14.785], [8.456, 0.232, 11.714], [6.08, 5.348, 17.208], [0.617, 8.298, 5.591], [5.634, 7.336, 8.271], [4.208, 4.895, 10.263], [6.863, 6.361, 8.721], [5.277, 6.698, 16.664], [8.092, 10.269, 7.667], [0.619, 5.64, 5.726], [3.044, 4.754, 9.158], [3.835, 1.949, 5.1], [0.667, 4.243, 6.556], [4.625, 6.351, 7.445], [8.202, 0.136, 6.072], [4.425, 3.103, 7.342], [7.179, 9.641, 5.261], [0.771, 4.534, 8.155], [8.822, 2.155, 8.301], [4.677, 1.736, 8.18], [5.579, 4.378, 9.568], [8.435, 2.931, 6.934], [2.47, 8.469, 9.567], [3.852, 3.773, 11.414], [0.445, 5.623, 12.111], [3.092, 2.4, 10.862], [1.352, 7.004, 6.187], [7.817, 1.752, 5.95], [5.42, 7.312, 5.099], [9.778, 3.491, 6.234], [8.073, 0.472, 10.183], [3.579, 0.453, 5.743], [6.77, 5.373, 12.082], [2.006, 3.444, 6.124], [3.742, 7.955, 10.48], [9.753, 10.49, 5.592], [1.272, 7.04, 7.82], [3.73, 8.808, 11.824], [5.799, 8.831, 5.665], [5.043, 8.132, 9.533], [2.869, 7.014, 5.638], [1.191, 1.96, 17.453], [7.788, 0.97, 8.715], [6.238, 1.427, 8.504], [0.658, 9.84, 6.088], [8.177, 4.578, 10.005], [2.009, 0.063, 5.534], [10.375, 8.355, 9.699], [0.725, 9.852, 7.697], [7.083, 1.663, 14.435], [7.026, 10.319, 12.421], [3.978, 0.544, 7.321], [3.627, 3.347, 5.946], [9.794, 8.037, 11.172], [9.056, 1.515, 12.438], [5.976, 8.555, 7.258], [4.214, 4.76, 5.347], [7.401, 4.099, 7.457], [0.33, 7.254, 12.163], [9.435, 9.45, 11.856], [3.955, 1.743, 9.66], [8.183, 5.49, 11.37], [1.524, 4.349, 9.533], [6.738, 0.156, 13.95], [1.468, 4.984, 13.119], [1.106, 8.468, 8.673], [8.524, 7.046, 11.026], [4.566, 9.791, 5.182], [4.319, 6.324, 5.842], [1.158, 5.834, 17.824], [0.825, 5.353, 10.56], [7.224, 4.324, 21.958], [9.811, 2.571, 23.056], [4.561, 9.574, 23.049], [8.161, 4.956, 16.564], [9.813, 9.571, 23.054], [8.664, 0.825, 23.482], [5.815, 6.072, 21.473], [3.093, 6.073, 21.669], [1.977, 4.324, 21.96], [3.089, 6.122, 19.136], [1.847, 0.708, 19.834], [1.123, 2.663, 19.283], [9.81, 6.07, 23.056], [5.855, 4.327, 23.433], [4.608, 4.794, 19.403], [9.932, 3.94, 19.361], [0.604, 7.826, 23.422], [4.509, 7.48, 19.696], [0.693, 2.265, 14.423], [1.977, 7.824, 21.953], [8.029, 3.071, 17.356], [8.663, 4.324, 23.484], [3.727, 6.69, 17.242], [0.604, 4.32, 23.43], [3.949, 6.361, 10.91], [7.026, 1.224, 19.819], [8.246, 7.985, 17.751], [1.079, 0.888, 15.741], [1.215, 6.865, 15.617], [7.226, 7.819, 21.954], [8.169, 6.906, 16.173], [3.09, 2.576, 21.672], [5.168, 1.976, 17.576], [1.487, 9.901, 17.551], [8.429, 6.0, 18.581], [0.566, 2.566, 21.474], [5.128, 2.622, 19.453], [8.345, 6.07, 21.662], [7.093, 7.958, 19.813], [5.812, 2.582, 21.473], [7.228, 0.824, 21.954], [3.09, 9.575, 21.661], [0.401, 9.831, 19.284], [5.853, 0.826, 23.421], [5.336, 9.226, 19.237], [3.242, 0.885, 17.948], [8.664, 7.817, 23.482], [3.113, 1.416, 15.827], [8.34, 2.576, 21.668], [3.414, 7.828, 23.48], [6.102, 7.766, 17.644], [4.561, 2.576, 23.059], [1.788, 4.622, 19.896], [1.975, 0.824, 21.955], [4.57, 3.673, 14.376], [3.414, 0.822, 23.48], [3.155, 2.681, 18.975], [0.563, 9.575, 21.469], [5.855, 7.824, 23.425], [6.29, 5.997, 19.318], [8.4, 2.505, 19.141], [3.413, 4.327, 23.49], [4.562, 6.074, 23.058], [10.419, 5.994, 19.46], [5.813, 9.57, 21.466], [4.504, 0.57, 19.616], [9.861, 1.033, 19.232], [7.032, 4.091, 19.835], [0.57, 6.069, 21.476], [1.747, 7.536, 19.815], [0.604, 0.819, 23.428], [8.337, 9.571, 21.672], [8.581, 10.157, 16.115], [2.496, 8.428, 16.353], [9.362, 0.938, 15.759], [2.469, 3.451, 13.997], [4.092, 9.522, 17.613], [1.649, 2.87, 10.239], [5.226, 6.885, 15.096], [9.864, 8.062, 19.072], [5.894, 5.228, 13.912], [9.625, 9.105, 16.49], [1.975, 9.769, 14.778], [2.133, 4.504, 15.892], [5.202, 2.056, 15.506], [10.166, 4.85, 16.084], [9.026, 2.691, 14.095], [3.354, 10.232, 13.2], [2.916, 1.576, 12.25], [5.162, 0.045, 14.318], [7.756, 9.711, 14.863], [9.43, 4.944, 12.336], [1.058, 5.495, 16.247], [7.629, 10.12, 17.326]]}, "run_times": ["melt and quench of 2 cells with the learned potential PET-MAD, 64 runs (166 atoms): 4,031 to 7,036 s each on 4 vCPUs (AMD EPYC).", "r²SCAN relaxation, 126 runs (166 atoms): 109 to 1,159 s each on 16 vCPUs (AMD EPYC, Intel Xeon).", "HSE06 single point, 4 runs (166 atoms): 487 to 1,197 s each on 16 vCPUs (AMD EPYC, Intel Xeon)."]}